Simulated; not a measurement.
{"property": "local vibrational modes of a defect", "host": "bulk 2H-WS₂", "formula": "WS2", "defect": "a vacancy of W paired with an interstitial H", "symbol": "v_W–H_i", "charge": "0", "space_group_of_the_host": "P6_3/mmc", "series": ["Local modes of an interstitial H paired with another defect, in bulk 2H-WS₂", "Local modes of v_W–H_i in bulk 2H-WS₂, by charge", "Local modes of v_W–H_i(0) across hosts"], "method": "Every value is calculated by DFT, and not measured, in the plane-wave PAW program VASP 6.6.1, and is in the meta-GGA r²SCAN unless it's under another method's name. The cell has 72 sites, on the measured lattice (Schutte et al., Journal of Solid State Chemistry, 1987, doi:10.1016/0022-4596(87)90057-0), with one mean-value k-point, a cutoff of 500 eV and the PAW files H_GW, S_GW and W_sv_GW. Each run began with a rough one in PBEsol. The form and spin that it starts from were the lowest at this charge in HSE06, in a search of many sites, shapes and spins in our DFT code, on an earlier build, in which this charge is stable for some Fermi levels. That leaves out states whose carrier spreads into the host's bands. Such a search misses a lower form in about 4% of cases. r²SCAN relaxed that start, and moved the light atom (H#1) by ±0.02 Å along three axes. The other force constants began as the perfect supercell's in r²SCAN, with guessed springs for new bonds. Those that a local mode needs were then calculated, by further moves along it, until at least 95% of it lay along calculated moves. That analysis is by our own code. To compare methods, the screened hybrid HSE06 and the GGAs PBEsol and RPBE were each set to relax the defect in that cell, and to move it there along the highest of those modes, up to three (only the highest of a degenerate set), allowing for a small change in their shape. All keep that one lattice. Each method's own would change its values. A stretch's anharmonic levels solve Schrödinger's equation on r²SCAN's curve along that mode alone. That leaves out its coupling to bends, rotation and the neighbours' own motion, which matters most for H between two atoms or in a strong hydrogen bond. There is no dispersion term, spin–orbit coupling, temperature or zero-point expansion of the lattice.", "lab_check": "For modes of H, r²SCAN passed a check against 43 measured lines, mostly stretches, in Si, Ge, III–V and II–VI compounds and oxides. Taking the anharmonic fundamental where one is given, it was 3.3% off on average and 12% at worst, and its changes between defects in one host were 15% off, with the right sign in all 61 that were over 3%. Ten of those stretches have only a harmonic value, which was 5% too high on average. With the same anharmonic shifts, HSE06 was about 4% off (mostly too high), PBEsol 6% (mostly too low) and RPBE 3%. Over both H and heavier atoms, 45 isotope shifts were 4.6% off. Most of the measured lines were read in abstracts, reviews and tables, and no mode in a gap of the host's bands was among them.", "known_error": "In 95 defects in oxides, nitrides and other crystals with wide gaps, a cell of about twice this size changed local modes by 0.5% on average and 2.6% at most, but for one that relaxed otherwise. A 2×2×2 k-mesh changed those of about 120 defects by 0.2% on average and 3% at most. Harder PAW files at 950 eV changed 115 defects' modes by 0.5% on average and 7% at most. Moving every atom changed three defects' by at most 0.2%. A mode near a band's edge can count as local in one cell and not in another, and one can be missed if it's weakly localised, above all in a gap, or if it lies mostly on a displaced neighbour. Under 1,000 cm⁻¹ HSE06's values, which come from its forces, are now and then rough. ", "definitions": "A local mode here lies outside the perfect crystal's phonon bands (over 1% above their top, or in a gap and 2.5% clear of them), and has at least 30% of its kinetic energy on the light atoms and their neighbours. The defect's other atoms may have modes of their own, which are given apart, and only where they were calculated and lie over 2% above the bands. The point group is that of the atoms within about 3 Å of the defect, to 0.05 Å. Modes that it makes degenerate are given as one, at their mean, since the cell's shape and its k-points can split them, and can lower the point group too. Wavenumbers are harmonic unless they're called anharmonic, and are for each element's commonest isotope. Whether a mode shows in infrared absorption or Raman scattering isn't calculated. A light atom's force constants and own wavenumbers are with every other atom held, along its three principal axes, and aren't lines of a spectrum. Its quartiles are those of the wavenumbers among which its kinetic energy along that axis is shared once all atoms move. Inside the host's bands these are rough, since they rest mostly on the perfect crystal's force constants, and are no sharp lines. A small v is a vacancy.", "structure_in_r²SCAN": {"shape": "One H lies between the sites, with 1 S at 1.35 Å. A 6-fold site of W is empty, 3.78 Å from the H.", "point_group": "Cs", "atoms_Å": {"H#1": "0.000 0.000 0.000", "S#2": "-0.003 0.893 -1.015", "W#3": "-1.561 -0.062 -2.629", "W#4": "1.567 -0.042 -2.618"}, "largest_force_left_eV/Å": 0.006}, "electrons_in_r²SCAN": {"net_spin_μB": 1, "moments_in_the_atoms'_spheres_μB": {"W#3": 0.18, "W#4": 0.27}, "least_gap_within_one_spin_at_the_k_point_eV": 0.34, "energies_of_other_net_spins_above_it_unrelaxed_eV": {"3 μB": 0.48}}, "top_of_the_host's_phonon_bands_in_r²SCAN": "449 cm⁻¹, from the force constants of a perfect cell of 120 sites. Those lack the long-range field of the longest longitudinal optical waves, which may lie higher, or in a gap. Without that field a gap among the optical bands can also close, and a mode in it then isn't listed.", "local_modes": [{"r²SCAN_wavenumber_cm⁻¹": 2574, "degeneracy": 1, "lies": "473% above the host's phonon bands", "motion": "It mainly stretches S#2–H#1.", "shares_of_its_kinetic_energy": {"H#1": 0.97, "S#2": 0.03}, "moves_for_a_longest_of_1": {"H#1": "0.00 -0.67 0.75"}, "changes_of_bonds_with_those_moves": {"H#1–S#2": 1.03}, "direction_of_H#1's_move": "42° from the c axis", "isotopes_in_r²SCAN": [{"change": "D in place of H at H#1", "wavenumber_cm⁻¹": 1847, "shift_cm⁻¹": -726.8, "ratio_of_H's_to_D's": 1.393}, {"change": "³⁴S in place of ³²S at S#2", "wavenumber_cm⁻¹": 2572, "shift_cm⁻¹": -2.2}], "anharmonic_in_r²SCAN": {"fundamental_cm⁻¹": 2452, "change_from_the_harmonic_%": -4.7, "first_overtone_cm⁻¹": 4781, "fundamental_with_D_cm⁻¹": 1784, "ratio_of_H's_to_D's": 1.374, "change_in_S#2–H#1_in_Å_and_energy_in_eV": ["-0.295 1.838", "-0.147 0.343", "0.000 0.000", "0.147 0.197", "0.295 0.610", "0.442 1.073"]}, "by_method_cm⁻¹": {"r²SCAN": 2574, "HSE06": 2612, "PBEsol": 2411, "RPBE": 2502}, "methods'_range_as_%_of_their_mean": 8.0}, {"r²SCAN_wavenumber_cm⁻¹": 711, "degeneracy": 1, "lies": "58% above the host's phonon bands", "motion": "H#1 moves across its bond to S#2: a bend, or wag.", "shares_of_its_kinetic_energy": {"H#1": 0.96, "S#2": 0.03}, "moves_for_a_longest_of_1": {"H#1": "-0.03 0.72 0.69"}, "direction_of_H#1's_move": "47° from the c axis", "isotopes_in_r²SCAN": [{"change": "D in place of H at H#1", "wavenumber_cm⁻¹": 514, "shift_cm⁻¹": -197.3, "ratio_of_H's_to_D's": 1.384}, {"change": "³⁴S in place of ³²S at S#2", "wavenumber_cm⁻¹": 711, "shift_cm⁻¹": -0.7}], "by_method_cm⁻¹": {"r²SCAN": 711, "HSE06": 714, "PBEsol": 664, "RPBE": 682}, "methods'_range_as_%_of_their_mean": 7.3}, {"r²SCAN_wavenumber_cm⁻¹": 672, "degeneracy": 1, "lies": "50% above the host's phonon bands", "motion": "H#1 moves across its bond to S#2: a bend, or wag.", "shares_of_its_kinetic_energy": {"H#1": 0.95, "S#2": 0.05}, "moves_for_a_longest_of_1": {"H#1": "1.00 0.02 0.02"}, "direction_of_H#1's_move": "89° from the c axis", "isotopes_in_r²SCAN": [{"change": "D in place of H at H#1", "wavenumber_cm⁻¹": 493, "shift_cm⁻¹": -179.5, "ratio_of_H's_to_D's": 1.364}, {"change": "³⁴S in place of ³²S at S#2", "wavenumber_cm⁻¹": 672, "shift_cm⁻¹": -0.9}], "by_method_cm⁻¹": {"r²SCAN": 672, "HSE06": 682, "PBEsol": 620, "RPBE": 634}, "methods'_range_as_%_of_their_mean": 9.6}], "light_atoms_in_r²SCAN": [{"atom": "H#1", "neighbours_Å": {"S#2": 1.352}, "principal_axes": [{"axis": "0.00 -0.66 0.75", "force_constant_eV/Å²": 23.8, "own_wavenumber_cm⁻¹": 2537, "quartiles_cm⁻¹": [2570, 2570, 2570]}, {"axis": "-0.02 0.75 0.66", "force_constant_eV/Å²": 1.81, "own_wavenumber_cm⁻¹": 698, "quartiles_cm⁻¹": [710, 710, 710]}, {"axis": "1.00 0.02 0.01", "force_constant_eV/Å²": 1.61, "own_wavenumber_cm⁻¹": 658, "quartiles_cm⁻¹": [670, 670, 670]}], "harmonic_zero_point_energy_saved_by_D_meV": 70}], "bonds_by_method_Å": {"H#1–S#2": {"r²SCAN": 1.352, "HSE06": 1.35, "PBEsol": 1.376, "RPBE": 1.361}}, "host_crystal": {"primitive_cell_Å": ["3.1530 0.0000 0.0000", "-1.5765 2.7306 0.0000", "0.0000 0.0000 12.3230"], "supercell_matrices": {"72 sites": [[-2, 2, 0], [-4, -2, 0], [1, 0, 1]]}}, "run_times": ["r²SCAN relaxation, force constants and local modes, in VASP, in the small cell (72 atoms): 5,227 s on 16 vCPUs (AMD EPYC).", "HSE06 relaxation and displacements, in VASP, in the small cell (72 atoms): 6,601 s on 32 vCPUs (AMD EPYC).", "PBEsol relaxation and displacements, in VASP, in the small cell (72 atoms): 898 s on 16 vCPUs (AMD EPYC).", "RPBE relaxation and displacements, in VASP, in the small cell (72 atoms): 990 s on 16 vCPUs (AMD EPYC).", "r²SCAN single point at another spin, in VASP, in the small cell (72 atoms): 321 s on 16 vCPUs (AMD EPYC)."]}